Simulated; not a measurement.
{"formula": "K6RaBr8", "space_group": "Fm-3m", "property": "refractive index and optical absorption", "method": {"name": "r²SCAN+rVV10 by independent particles, moved to HSE06's gap, without excitons, local fields, phonons or spin–orbit coupling", "program": "dft", "known_error": "In our tests on 54 crystals with direct gaps over 1.2 eV, it missed the refractive index measured below the gap by 3% on average, while Abbe numbers were about a quarter too high, and absorption near the edge was often only half the measured."}, "notes": ["The onsets rest on HSE06's gap, which is too narrow in such halides, and leave out excitons, which lower a real edge and so take back part of that error. In our tests on five, that gap lay from 1.5 eV under the measured edge of absorption to 0.3 above it.", "The remaining notes are on the crystal's structure and ground state.", "Nearly all the compounds of Ra from which the hull is built are copies of like elements' compounds, so a missing competing phase is likelier than usual.", "The gap of a halide in r²SCAN+rVV10 is typically 25 to 35% too narrow, by our tests.", "With spin–orbit coupling a gap in r²SCAN+rVV10 is usually too narrow, so it needn't be nearer the real one than the gap without."], "caution": "Some of these results are doubtful; see the notes after them.", "structure": {"cell": {"a": 13.184}, "sites": [["K", "24d", 0, 0.25, 0.25], ["Ra", "4a", 0, 0, 0], ["Br", "8c", 0.25, 0.25, 0.25], ["Br", "24e", 0.2471, 0, 0]], "relaxed_in": "r²SCAN+rVV10", "starting_structure": "a guess, made by putting other elements into another crystal's structure, with its cell estimated from like compounds, by learned potentials and a fit to DFT's volumes"}, "values": {"refractive_index_at_long_wavelengths": 1.62, "electronic_permittivity": 2.62, "refractive_index_at_589_nm": 1.64, "abbe_number": 37, "onset_of_direct_absorption_at_1_per_μm_eV": 5.65, "onset_above_band_gap_eV": 0.02, "onset_of_direct_absorption_at_10_per_μm_eV": 6.38, "direct_absorption_at_589_nm_per_μm": 0, "efficiency_of_an_ideal_solar_cell_0.5_μm_thick_by_direct_absorption_percent": 0.0}, "ground_state": {"method": "r²SCAN+rVV10", "program": "dft", "energy_above_hull_meV_per_atom": 52, "magnetic_order": "none"}, "notes_on_the_results": {"notes": ["Every transition is moved up by 0.62 eV, which makes the least direct gap 5.64 eV, as in HSE06. That is also its band gap, to within 0.02 eV.", "The transition across r²SCAN+rVV10's least direct gap, at Γ, is allowed: its Kane energy 2|p|²/m is 6.78 eV, as a mean over polarisations. That is summed over the 3 transitions within about 0.03 eV of the lowest.", "Up to 13 eV, the mean ε₂, smoothed by 0.1 eV, has peaks of 3.9 at 8.2 eV, 4.0 at 9.9 eV and 3.7 at 10.8 eV.", "Spin–orbit coupling, which is left out, narrows the least direct gap by 0.19 eV, and may move the onsets by as much."]}, "run_times": {"this_property": ["HSE06 single point with band energies (15 atoms, 2×2×2 k-mesh, bands at 2 k-points): 18 s on 16 vCPUs (Intel Xeon).", "r²SCAN+rVV10 single point with independent-particle optics, 2 runs (15 atoms, 3×3×3 k-mesh): 38 s (1 k-point for the optics, 56 empty bands) and 2.0 min (102 empty bands, k·p interpolation between the k-points) on 4 vCPUs (Intel Xeon).", "Together these used 15 vCPU-minutes."]}}